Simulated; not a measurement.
{"formula": "LaIrPdSb2", "space_group": "P4/nmm", "property": "band gap", "method": {"name": "HSE06, without phonons or spin–orbit coupling, but for the values that name the coupling", "program": "dft", "known_error": "In our tests HSE06 closed several narrow gaps, of up to 0.3 eV, and an optical one of 0.75 eV. A zero can also be false where the real crystal has a lower symmetry."}, "structure": {"origin_choice": 2, "cell": {"a": 4.64, "c": 10.415}, "sites": [["La", "2c", 0.25, 0.25, 0.2478], ["Ir", "2c", 0.25, 0.25, 0.6159], ["Pd", "2a", 0.75, 0.25, 0], ["Sb", "2b", 0.75, 0.25, 0.5], ["Sb", "2c", 0.25, 0.25, 0.8657]], "relaxed_in": "r²SCAN", "starting_structure": "a guess, made by putting other elements into a known structure and scaling its cell"}, "values": {"band_gap_eV": 0.0, "band_gap_with_spin_orbit_eV": 0.0}, "ground_state": {"method": "r²SCAN", "program": "dft", "energy_above_hull_meV_per_atom": 0, "band_gap_eV": 0.0, "band_gap_with_spin_orbit_eV": 0.0, "magnetic_order": "none"}, "notes_on_the_results": {"notes": ["When HSE06 is made self-consistent with spin–orbit coupling, there is still no gap."]}, "run_times": {"this_property": ["HSE06 single point with band energies (10 atoms, 64 k-points, bands at 5 k-points): 30 s on 16 vCPUs (AMD EPYC).", "r²SCAN+SOC single point with band energies (10 atoms, 128 k-points, with a search for the band edges over many further k-points): 37 s on 16 vCPUs (AMD EPYC).", "HSE06+SOC single point with band energies (10 atoms, 64 k-points, bands at 2 k-points): 2.5 min on 32 vCPUs (AMD EPYC).", "Together these used 96 vCPU-minutes."]}}